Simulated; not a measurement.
{"formula": "LiCrH4", "space_group": "I4_1/amd", "property": "relaxed structure and formation energy", "method": {"name": "r²SCAN", "program": "dft", "known_error": "On magnetic metals in our tests, it missed measured formation enthalpies by 0.08 eV per atom and volumes by 2% on average. Its competing phases and elements may have used any of our builds. Put on one zero, their energies agreed within 0.13 meV per atom in nine of ten, but about one magnetic run in fifty ended in another state."}, "notes": ["A learned potential took the relaxation's first steps, and DFT finished it. No distortion of lower symmetry was looked for, except any that an order of spins or orbitals brings, so the crystal may be unstable against one.", "The hull is built from a list of measured and predicted phases of these elements, in the same method. Most of those were relaxed by a learned potential and then loosely by DFT, which in a few left the potential's cell as it was.", "In our tests the cohesive energies of 22 transition metals missed by 0.4 eV per atom on average, and a compound carries its elements' errors in proportion.", "The states at the Fermi level are averaged over about 0.1 eV.", "The formation energy leaves out zero-point energy, which matters with so much hydrogen.", "The formation energy is relative to bcc Li, antiferromagnetic bcc Cr and H₂ molecules.", "Our list of phases has no other structure of this formula, so none was compared.", "r²SCAN can give a metal moments that are too large, or that the real one lacks, and can choose the wrong order."], "structure": {"origin_choice": 2, "cell": {"a": 4.399, "c": 8.476}, "sites": [["Li", "4a", 0, 0.75, 0.125], ["Cr", "4b", 0, 0.25, 0.375], ["H", "16f", 0.2787, 0, 0]], "relaxed_in": "r²SCAN", "before_relaxation": {"source": "a calculated one, made by putting other elements into a structure from the Materials Project or the Crystallography Open Database and relaxing it with the learned potential PET-OMat", "space_group": "I4_1/amd", "origin_choice": 2, "cell": {"a": 4.35, "c": 8.347}, "sites": [["Li", "4a", 0, 0.75, 0.125], ["Cr", "4b", 0, 0.25, 0.375], ["H", "16f", 0.2823, 0, 0]]}}, "values": {"formation_energy_eV_per_atom": -0.151, "energy_above_hull_meV_per_atom": 34, "cohesive_energy_eV_per_atom": 2.55, "band_gap_eV": 0.0, "states_at_fermi_level_per_eV_per_atom": 0.13, "unenhanced_sommerfeld_coefficient_mJ_per_K2_per_mol_of_atoms": 0.32, "density_g_per_cm3": 2.55, "volume_Å3_per_atom": 6.84, "magnetic_order": "ferromagnetic", "kind_of_order_is_decided_in_this_method": true, "net_moment_μB_per_formula_unit": 2.93, "dimensions_of_bonding": 3, "is_polar": false, "nearest_neighbours_Å": {"Cr–H": 1.81, "Li–H": 1.96}, "neighbours": {"Li": "8 H at 1.96 Å [LiH₈ cube]", "Cr": "8 H at 1.81 Å [CrH₈ cube]", "H": "2 Cr at 1.81 Å and 2 Li at 1.96 Å"}, "shortest_distances_of_other_pairs_Å": {"Li–Li": 3.05, "Li–Cr": 3.05, "Cr–Cr": 3.05}, "lowest_mixture_of_other_formulas": [{"formula": "Li3CrH6", "space_group": "R-3", "share_of_atoms": 0.556, "formation_energy_eV_per_atom": -0.331, "structure_is_from": "our own calculations"}, {"formula": "CrH2", "space_group": "I4/mmm", "share_of_atoms": 0.333, "formation_energy_eV_per_atom": -0.004, "structure_is_from": "the Materials Project"}, {"formula": "H2", "share_of_atoms": 0.111}], "energy_above_that_mixture_meV_per_atom": 34}, "notes_on_the_results": {"notes": ["Through its 8 H, Li shares edges with 4 Li and 8 Cr. Through its 8 H, Cr shares edges with 8 Li and 4 Cr.", "Its electrons could fill whole bands, but these overlap the next by at least 0.74 eV."]}, "run_times": {"relaxation_and_ground_state": ["The learned potential PET-OMat, first guess at the structure, which DFT may not use (12 atoms): 8 s on 4 vCPUs (AMD EPYC).", "r²SCAN single point, 5 runs (12 atoms): from 7 s (128 k-points, spin-polarised) to 20 s (600 k-points, spin-polarised, light settings) on 4 vCPUs (Intel Xeon), summing to 55 s.", "r²SCAN single point, 7 runs (spin-polarised): from 7 s (12 atoms, 1,024 k-points) to 28 s (48 atoms, 216 k-points, light settings) on 16 vCPUs, summing to 96 s.", "r²SCAN relaxation, 3 runs (spin-polarised): from 10 s (12 atoms, 600 k-points, 7 steps) to 18 s (24 atoms, 216 k-points, 8 steps) on 16 vCPUs (Intel Xeon), summing to 43 s.", "r²SCAN single point with band energies (12 atoms, 1,024 k-points, bands at 307 k-points, spin-polarised): 13 s on 16 vCPUs (Intel Xeon).", "Together these used 45 vCPU-minutes."]}}